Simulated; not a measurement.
{"formula": "RbYO2", "space_group": "R-3m", "property": "point defect", "of": {"defect": "Cr on Y's site"}, "method": {"name": "r²SCAN supercell at one k-point, searched from several starting structures in PBEsol, corrected for its size, and set against HSE06's band edges", "program": "VASP 6.6.1, with our DFT code for the band edges and the permittivity, and pydefect 0.10.1 for the correction", "known_error": "Twenty-nine levels of Ti to Cu, nearly all in tetrahedral semiconductors, were 0.2 eV from measured ones on average, but both in gaps of over 3.5 eV were 0.8 too high; formation energies were 0.5 eV off for Schottky and Frenkel pairs, nearly all in halides, and a like calculation of neutral oxygen vacancies was 0.8 eV off."}, "notes": ["Charges from +4 to −1 were calculated, in a supercell of 48 atoms whose images lie 9.7 Å apart. There, at one mean-value k-point, away from Γ, VASP relaxed 37 defect structures with PBEsol, and then, with r²SCAN, the best at each charge that the defect held. A relaxation stops, often at its first step in the second functional, once it is predicted to gain under 4 meV more in the first or 8 meV in the second, and that gain is counted. One that runs out of steps may have up to 50 meV left. The size correction (after Kumagai and Oba) uses a static permittivity of 9.9 to 16.1 by axis.", "The remaining notes are on the crystal's structure and ground state.", "The gap in r²SCAN is typically 20 to 30% too narrow, by our tests."], "caution": "Some of these results are doubtful; see the notes after them.", "structure": {"cell": {"a": 3.482, "c": 19.517}, "sites": [["Rb", "3a", 0, 0, 0], ["Y", "3b", 0, 0, 0.5], ["O", "6c", 0, 0, 0.2253]], "relaxed_in": "r²SCAN", "starting_structure": "a calculated one from the Materials Project"}, "values": {"host_band_gap_eV": 5.16, "stable_charges": [3, 2, 1, 0, -1], "transition_levels": [{"charges": "+3/+2", "above_valence_band_eV": 0.92, "below_conduction_band_eV": 4.24}, {"charges": "+2/+1", "above_valence_band_eV": 1.39, "below_conduction_band_eV": 3.77}, {"charges": "+1/0", "above_valence_band_eV": 1.9, "below_conduction_band_eV": 3.26}, {"charges": "0/-1", "above_valence_band_eV": 4.28, "below_conduction_band_eV": 0.88}], "formation_energy_with_fermi_level_at_valence_band_top_eV": {"+3": -3.05, "+2": -2.13, "+1": -0.74, "0": 1.16, "-1": 5.45}, "formation_energy_with_fermi_level_in_mid_gap_eV": 1.16, "growth_for_these_energies": {"favours_the_defect": "most", "chemical_potentials_from_elements_at_0_K_eV": {"Cr": -0.2, "Y": -3.75}, "in_equilibrium_with": ["elemental Rb", "solid Rb₆Cr₂O₇ (structure by analogy)", "solid YCrO₃ from the Materials Project"]}, "unpaired_electrons": {"+3": 0, "+2": 1, "+1": 2, "0": 3, "-1": 4}, "capture_of_a_carrier": {"charge_before": 1, "captures": "electron", "zero_phonon_line_eV": 3.26, "relaxation_energy_eV": 1.12, "mean_phonon_energy_meV": 61, "huang_rhys_factor": 18.4, "classical_barrier_to_nonradiative_capture_eV": 1.02, "emission_peak_if_radiative_eV": 2.14, "emission_width_at_300_K_eV": 0.68}}, "ground_state": {"method": "r²SCAN", "program": "our DFT code", "energy_above_hull_meV_per_atom": 0, "magnetic_order": "none"}, "notes_on_the_results": {"notes": ["Aligned by the mean electrostatic potential, HSE06's valence-band top lies 0.74 eV below r²SCAN's, and its conduction-band bottom 0.28 eV above r²SCAN's, whose gap is 4.14 eV with the supercell's settings. Unless it is said below, a deep level stays put while those edges move, so its depth changes by that edge's shift.", "At a charge of +3, it has 5 O at 1.71 to 1.82 Å, where Y had 6 O at 2.31 Å (of which 1 O is now 3.06 Å away), and lies 0.4 Å off the site. At a charge of +2, with one unpaired electron and 85% of the atoms' spin on one Cr, it has 5 O at 1.71 to 1.89 Å, where Y had 6 O at 2.31 Å (of which 1 O is now 3.09 Å away), and lies 0.4 Å off the site. At a charge of +1, with two unpaired electrons and 93% of the atoms' spin on one Cr, it has 6 O at 1.95 to 2.18 Å, where Y had 6 O at 2.31 Å. At a charge of 0, with three unpaired electrons and 99% of the atoms' spin on one Cr, it has 6 O at 2.11 to 2.18 Å, where Y had 6 O at 2.31 Å. At a charge of −1, with four unpaired electrons and 96% of the atoms' spin on one Cr, it has 4 O at 2.18 Å, where Y had 6 O at 2.31 Å (of which 2 O are now 2.66 Å away).", "At a charge of +1 the defect can capture an electron from the conduction-band bottom, which frees 3.26 eV. The atoms then move, by 1.7 amu^½ Å in mass-weighted distance, and give 1.12 eV to phonons, so the emission peaks at 2.14 eV. Of that relaxation, 0.43 eV is the correction for the cell's size, mostly for the ions' polarisation beyond it. The motion and its forces are only those within the cell. By the forces that set off that motion, the phonons' mean energy is 61 meV, and so the Huang–Rhys factor is 18. That makes the band 0.62 eV wide at half its height in the cold, and 0.68 eV at 300 K. The two states' parabolas cross 1.0 eV up, which is the classical barrier to capture without light. Any error in HSE06's gap passes into these energies. Stiff modes rule the phonons' mean energy, so the Huang–Rhys factor is a lower bound. This isn't the light of a transition within Cr's own d or f shells, which wasn't calculated. In our tests in GaN, this method's emission peaks were 0.15 to 0.9 eV too low.", "At a charge of +1 and −1 at least one starting structure didn't settle, or rearranged the whole cell, and is left out. Where Cr has a partly filled d or f shell, its levels are less sure, since r²SCAN misplaces such a shell.", "O₂ is taken as no richer than at 1000 K and 1 bar, and all else is at 0 K. With the Fermi level less than 1.06 eV above the valence-band top its energy is below zero, so it would form until it had pushed the Fermi level back.", "Only the nearest neighbours are listed, so longer bonds may be left out. HSE06 often makes so wide a gap too narrow, by a few tenths of an eV or, in the widest, by over 2 eV, so levels may lie further from one edge or both than is given, and one just inside the true gap may be missed. The edges' error also passes into the formation energies of charged states, and of those with a shallow or localised carrier.", "Another form of this crystal is 2 meV per atom lower, so this one may be unstable to a distortion that this supercell can't hold."]}, "run_times": {"this_property": ["Our DFT code, r²SCAN single point (4 atoms, 196 k-points): 5 s on 4 vCPUs (AMD EPYC).", "Our DFT code, HSE06 single point with band energies (4 atoms, 81 k-points, bands at 2 k-points): 13 s on 16 vCPUs (AMD EPYC).", "Our DFT code, r²SCAN single point with band energies (4 atoms, 432 k-points, bands at 4 k-points): 6 s on 4 vCPUs (AMD EPYC).", "Our DFT code, r²SCAN DFPT Γ-point phonons, permittivity and Born charges with their ground state (4 atoms, 196 k-points, further k-points of its own for the field's response): 11 s on 4 vCPUs (AMD EPYC 9R45).", "pydefect, finite-size charge corrections, 29 runs: 2 to 3 s each on 4 vCPUs, summing to 60 s.", "Its runs, timed or not, include those on the perfect crystal, and any on an element, but not those behind its hull of competing phases."]}}